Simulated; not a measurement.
{"formula": "ZrPd3", "space_group": "P6_3/mmc", "property": "relaxed structure and ground state", "method": {"name": "r²SCAN", "program": "dft", "in_general": "The crystal is relaxed with density functional theory in a plane-wave PAW code, using r²SCAN, a meta-GGA functional, with spin. DFT starts from a learned potential's guess (PET-MAD or PET-OMat) where that lies near the starting structure, and from the starting structure too where the guess goes far. A few collinear magnetic orders are tried wherever a moment survives, and the relaxation keeps the starting symmetry unless such an order lowers it. All this is at 0 K, for perfectly ordered crystals, without zero-point energy, spin–orbit coupling, a Hubbard U or long-range dispersion forces."}, "values": {"volume_Å3_per_atom": 16.0, "density_g_per_cm3": 10.65, "formation_energy_eV_per_atom": -0.847, "cohesive_energy_eV_per_atom": 5.34, "band_gap_eV": 0.0, "magnetic_order": "none"}, "structure": {"cell": {"a": 5.643, "c": 9.282}, "sites": [["Zr", "2a", 0, 0, 0], ["Zr", "2c", "1/3", "2/3", 0.25], ["Pd", "6g", 0.5, 0, 0], ["Pd", "6h", 0.8304, 0.6608, 0.25]], "relaxed_in": "r²SCAN", "starting_structure": "a measured one from the Crystallography Open Database", "before_relaxation": {"space_group": "P6_3/mmc", "cell": {"a": 5.612, "c": 9.235}, "sites": [["Zr", "2a", 0, 0, 0], ["Zr", "2c", "1/3", "2/3", 0.25], ["Pd", "6g", 0.5, 0, 0], ["Pd", "6h", 0.833, 0.666, 0.25]]}}, "measured": ["Measured at an unlisted temperature: a = 5.612 Å and c = 9.235 Å (Transactions of the Metallurgical Society of AIME 215, 976, 1959; COD 1523504). The relaxed volume is 1.6% larger. In the measured cell, the relaxed fractional coordinates put every atom within 0.03 Å of its measured place."], "notes_on_the_results": {"notes": ["Relaxed ZrPd₃: space group P6_3/mmc, 16 atoms in the primitive cell, 16.00 Å³ per atom, 10.65 g/cm³", "Neighbours: Zr1 has 12 Pd (6 at 2.82 and 6 at 2.85 Å) [cuboctahedron]. Zr2 has 12 Pd (6 at 2.82 and 6 at 2.84 Å) [anticuboctahedron]. Pd1 has 8 Pd (4 at 2.82 and 4 at 2.83 Å) and 4 Zr (2 at 2.82 and 2 at 2.84 Å) [cuboctahedron]. Pd2 has 8 Pd (2 at 2.77, 4 at 2.83 and 2 at 2.87 Å) and 4 Zr (2 at 2.82 and 2 at 2.85 Å) [anticuboctahedron]. The shortest Zr–Zr distance is 4.00 Å.", "Formation energy: −0.847 eV per atom, from ω-Zr (space group P6/mmm, lower in r²SCAN than its usual form) and fcc Pd (space group Fm-3m, ferromagnetic in r²SCAN, unlike the real metal; the moments lower it by about 10 meV per atom).", "Magnetism: no moments. No lower state came from starting with parallel spins.", "Band gap (r²SCAN): none, so it is a metal. Its electrons could fill whole bands, but these overlap the next by at least 1.19 eV. The density of states at the Fermi level, averaged over about 0.1 eV, is 0.19 per eV per atom."]}, "run_times": {"this_calculation": ["r²SCAN single point, 5 runs (16 atoms): from 12 s (48 k-points, spin-polarised) to 27 s (486 k-points) on 4 vCPUs (AMD EPYC), summing to 1.7 min.", "r²SCAN relaxation (16 atoms, 196 k-points, 5 steps): 11 s on 16 vCPUs (AMD EPYC).", "r²SCAN single point with band energies (16 atoms, 245 k-points, bands at 90 k-points): 13 s on 16 vCPUs (AMD EPYC).", "Together these used 13 vCPU-minutes."]}}